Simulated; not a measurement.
{"property": "XPS core-level shifts at a defect", "host": "4H-SiC", "formula": "SiC", "space_group": "P6_3mc", "defect": "As on a site of Si next to O on a site of C", "symbol": "As_Si–O_C(+1)", "charge": 1, "series": ["Core-level shifts of O in 4H-SiC", "Core-level shifts of As in 4H-SiC", "Core-level shifts of the host's atoms around a guest on a site of Si next to O on a site of C in 4H-SiC"], "method": "Every value is calculated by DFT, and not measured, in the plane-wave PAW program VASP 6.6.1. The cell has 160 sites, on a lattice from r²SCAN in our DFT code, with one mean-value k-point, a cutoff of 410 eV and the PAW files As_GW, C, O and Si_GW. The start is the lowest state of this charge in an earlier search of many sites, shapes and spins, in r²SCAN and HSE06. Its relaxation is in the meta-GGA r²SCAN, as a closed shell. That state's bonds, charges and core levels are used to choose at most three atoms, within 5.5 Å of the defect. On that structure, r²SCAN, the screened hybrid HSE06 and the GGA PBEsol give each one's binding energy as the difference of two total energies (ΔSCF), without and with a whole core hole. Its electron leaves the cell, the valence electrons relax, and the atoms and the other core electrons are held. The hole has no spin, and there is no spin–orbit coupling. Such an energy holds a constant of the PAW file, so only its shift is given, from a reference in the same supercell. Our own code aligns each cell with the perfect one by its far atoms' core levels, and takes out the potential of a charged defect's images, as Kumagai and Oba's point charges (Phys. Rev. B 89, 195205) in the crystal's calculated static permittivity. Bader charges are from critic2, with the smooth valence density summed in the whole density's basins, so they can differ from all-electron ones. The warm-ups start from neutral atoms' density, which in a charged cell draws a harmless warning from VASP's mixer (BRMIX).", "definitions": "A positive shift is to a higher binding energy. It's that between two peaks of one sample, with one Fermi level, in the limit of few defects. A defect that moves the Fermi level also moves all the peaks together, which isn't counted. A charged defect's own potential is counted, with no screening by free carriers or by a nearby defect of the other sign. The initial-state part is from the Kohn–Sham core level in the ground state, and the screening part is the rest, which is negative where the electrons screen the hole better than at the reference. The final state is the one that an SCF with a closed shell reached, and there are no satellites, widths or intensities. Few atoms lie beside a dilute defect, so a shift doesn't show that its peak could be seen. A small v is a vacancy.", "lab_check": "This method missed its lab check, whose mark was a mean miss of 25%. On 36 shifts of a host's atom with one or two known bonds changed, r²SCAN's mean miss was 0.63 eV, or 56% of the measured shifts' mean size (59% in HSE06 and 52% in PBEsol). Of the 34 that were measured at 0.3 eV or more, it gave 33 the right sign and 1 almost no shift, but it gave the smaller shift of Si–H in silicon the wrong sign. All are lines of O, C, Si, Ge or As, so no metal's line was checked, and none was measured at a lone defect in a bulk crystal. They are of the same bond at a surface, at an interface or in a film, where its strain, screening and charge differ. Our shift was too large in 13 of the 14 where our defect was charged (mostly O–H), and too small in 15 of the 22 where it was neutral. On 6 shifts between two forms of a guest, mostly in heavily doped or implanted samples, r²SCAN's mean miss was 2.55 eV (89%), with every sign right. Most of that miss is from two shifts in SiO₂ between forms of opposite charge, which it made about 2.5 times too large.", "known_error": "In our tests in r²SCAN, a cell about twice as large moved 35 shifts at 16 charged defects by a mean 0.02 eV (1.5% of their mean size) and at most 0.08, and 12 shifts at 6 neutral ones by a mean 0.04 eV (6%) and at most 0.15, at a deep defect in silicon. A cutoff of 600 eV with harder PAW files for the light elements moved 20 shifts by a mean 0.01 eV (0.7%). Like atoms' core levels in the perfect cells differ by up to 0.04 eV, and mostly by under 0.01, so a shift of under 0.1 eV means little. Searching 61 defects again, with three times the random moves, found a lower state at 7 of their 183 stable charges (4%).", "notes": ["This PAW file for As freezes the shallow 3d shell that holds the hole, which can put its shifts off, above all beside O or F. "], "lines": [{"line": "O 1s", "atom": "O1", "which": "the defect's own O", "neighbours_in_r²SCAN": "3 Si at 1.78 to 1.83 Å", "Bader_charge_in_r²SCAN_e": -1.71, "against": "the line of O_C(+2) in the same crystal", "shift_eV": {"r²SCAN": -1.28, "HSE06": -1.27, "PBEsol": -1.18}, "agreement_between_methods": "The three methods agree on the sign. They span 0.10 eV, or 8% of their mean size.", "parts_in_r²SCAN_eV": {"initial_state": -1.82, "screening": 0.54}, "alignment_and_images_included_in_r²SCAN_eV": -0.33, "reference_sites_in_r²SCAN": [{"neighbours": "4 Si at 2.00 to 2.02 Å", "Bader_charge_e": -1.66}]}, {"line": "As 3d", "atom": "As2", "which": "the defect's own As", "neighbours_in_r²SCAN": "3 C at 1.95 to 1.97 Å", "Bader_charge_in_r²SCAN_e": 0.78, "against": "the line of As_Si(+1) in the same crystal", "shift_eV": {"r²SCAN": -1.65, "HSE06": -1.64, "PBEsol": -1.49}, "agreement_between_methods": "The three methods agree on the sign. They span 0.16 eV, or 10% of their mean size.", "parts_in_r²SCAN_eV": {"initial_state": -1.71, "screening": 0.06}, "alignment_and_images_included_in_r²SCAN_eV": -0.01, "reference_sites_in_r²SCAN": [{"neighbours": "4 C at 1.92 Å", "Bader_charge_e": 1.34}]}, {"line": "C 1s", "atom": "C7", "which": "the C whose bonds the defect changes most, or one of several such, which is on or near a site of its own, 2.0 Å from the nearest part of the defect", "neighbours_in_r²SCAN": "3 Si at 1.85 to 1.90 Å and 1 As at 1.97 Å", "Bader_charge_in_r²SCAN_e": -2.3, "against": "the line of C on the same kind of site in the perfect crystal", "shift_eV": {"r²SCAN": 0.59, "HSE06": 0.6, "PBEsol": 0.58}, "shift_from_the_mean_line_of_all_its_sites_eV": {"r²SCAN": 0.56, "HSE06": 0.57, "PBEsol": 0.56}, "agreement_between_methods": "The three methods agree on the sign. They span 0.02 eV, or 3% of their mean size.", "parts_in_r²SCAN_eV": {"initial_state": 0.78, "screening": -0.19}, "alignment_and_images_included_in_r²SCAN_eV": 0.32, "reference_sites_in_r²SCAN": [{"is_this_atom's": true, "share": 0.5, "neighbours": "4 Si at 1.88 to 1.90 Å", "Bader_charge_e": -2.73, "shift_from_the_mean_eV": -0.03}, {"share": 0.5, "neighbours": "4 Si at 1.89 Å", "Bader_charge_e": -2.73, "shift_from_the_mean_eV": 0.03}]}], "structure_in_r²SCAN": {"shape": "One O lies 0.70 Å from a 4-fold site of C, with 3 Si at 1.78 to 1.83 Å. One As lies on a 4-fold site of Si, with 3 C at 1.95 to 1.97 Å. Those two atoms are 2.63 Å apart. The site of C that holds O is of kind 1 of 2, which has 4 Si at 1.88 to 1.90 Å in the perfect crystal. The site of Si that holds As is of kind 1 of 2, which has 4 C at 1.88 to 1.89 Å in the perfect crystal.", "largest_force_eV_per_Å": 0.03, "triplet_above_the_closed_shell_at_this_structure_and_k_point_eV": 2.57, "nearest_and_most_shifted_atoms": {"columns": "atom, x, y and z (Å from the defect's middle), Bader charge (e), and initial-state shift (eV; As 3d, C 1s, O 1s and Si 2p) from its own site in the perfect crystal, or for one of the defect's own atoms from its reference", "rows": ["O1 -1.062 0.606 -0.480 -1.71 -1.82", "As2 1.063 -0.606 0.480 +0.78 -1.71", "Si3 -0.591 0.340 -2.180 +2.80 +1.18", "Si4 -2.147 -0.573 0.394 +2.79 +1.29", "Si5 -0.572 2.134 0.395 +2.79 +1.29", "C6 1.107 -0.639 2.428 -2.33 +0.67", "C7 1.084 -2.454 -0.190 -2.30 +0.78", "C8 2.682 0.285 -0.189 -2.30 +0.76", "C9 -2.082 3.001 -0.203 -2.73 +0.29", "C10 -3.655 0.302 -0.202 -2.73 +0.30", "C11 -2.076 -0.598 -2.742 -2.74 +0.40", "C12 -0.520 2.095 -2.742 -2.74 +0.40", "Si13 -3.617 0.299 -2.102 +2.73 +0.35", "Si14 1.052 1.167 2.956 +2.73 +0.39", "Si15 -2.065 2.983 -2.103 +2.73 +0.35", "Si16 -0.489 -1.494 2.953 +2.73 +0.40", "C17 1.014 2.895 -0.217 -2.71 +0.68", "C18 0.991 -0.571 -2.647 -2.69 +0.78", "C19 -2.009 -0.574 2.263 -2.71 +0.69"]}, "references": {"As_Si(+1)": "One As lies on a 4-fold site of Si, with 4 C at 1.92 Å. The site of Si that holds As is of kind 1 of 2, which has 4 C at 1.88 to 1.89 Å in the perfect crystal.", "O_C(+2)": "One O lies on a 4-fold site of C, with 4 Si at 2.00 to 2.02 Å. The site of C that holds O is of kind 1 of 2, which has 4 Si at 1.88 to 1.90 Å in the perfect crystal."}, "primitive_cell_Å": ["3.0779 0.0000 0.0000", "-1.5390 2.6655 0.0000", "0.0000 0.0000 10.0772"], "supercell_matrix": [[0, 4, 0], [2, -1, -1], [-5, -2, 0]], "nearest_image_Å": 12.3}, "run_times": ["r²SCAN relaxation in VASP, with core levels and a triplet's single point, 3 runs (160 atoms): 361 to 726 s each on 16 vCPUs (AMD EPYC, Intel Xeon).", "r²SCAN relaxation of the perfect cell in VASP, with core levels and Bader charges (160 atoms): 369 s on 16 vCPUs (AMD EPYC).", "r²SCAN single point in VASP, and its Bader charges in critic2, 4 runs (160 atoms): 163 to 310 s each on 16 vCPUs (AMD EPYC, Intel Xeon).", "r²SCAN single points without a core hole and with each, in VASP, from a semilocal warm-up, 4 runs (160 atoms): 382 to 752 s each on 16 vCPUs (AMD EPYC).", "HSE06 single point without a core hole, in VASP, from a semilocal warm-up, 4 runs (160 atoms): 331 to 713 s each on 16 vCPUs (AMD EPYC, Intel Xeon).", "HSE06 single point with a core hole, in VASP, from a semilocal warm-up, 7 runs (160 atoms): 449 to 757 s each on 16 vCPUs (AMD EPYC, Intel Xeon).", "PBEsol single points without a core hole and with each, in VASP, from a semilocal warm-up, 4 runs (160 atoms): 113 to 450 s each on 16 vCPUs (AMD EPYC, Intel Xeon).", "PBEsol single point without a core hole, in VASP, from a semilocal warm-up (160 atoms): 72 s on 16 vCPUs (AMD EPYC)."]}